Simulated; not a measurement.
{"title": "Diffusion of Nb through IrAl, by Ir vacancies", "series": ["Guests in IrAl, on the Ir site", "Nb in intermetallic compounds, on a host atom's site"], "method": "Plane-wave PAW DFT in our DFT code, in a neutral periodic cell of the ideal crystal, of fixed size, at 0 K, with no zero-point energy or spin–orbit coupling. The learned potential PET-OMat-S 1.0 proposed starting structures, and gives none of the values. r²SCAN relaxed them with quicker settings: a 2×2×2 k-mesh, a smearing of 0.2 eV, coarser grids, larger cores for a host's late metals, and plane waves that fade out around 390 eV. r²SCAN's energies are single points at those structures, on a 5×5×5 mesh (interpolated from a coarser one) with that cutoff at 570 eV and a search for lower electronic and magnetic states, and are extrapolated from a smearing of 0.1 eV to none. PBEsol, RPBE and optB86b-vdW gave single points on the coarse mesh, with spin only where r²SCAN has moments and with those structures stretched to each one's own lattice, and take r²SCAN's correction for the mesh.", "search": "The potential found 7 forms and tried 38 paths between them. r²SCAN then made 8 relaxations, screened the saddles that could matter by single points, and made 5 climbing-image elastic bands, from bent starts. No saddle's vibrations were calculated. The search allows one vacancy, within 5.4 Å of the guest, and at most one host atom on a wrong site, so it leaves out clusters of vacancies. This is diffusion through the perfect lattice, while in a real film grain boundaries are often much faster.", "definitions": "The migration barrier is the highest saddle of the lowest path found on which the guest can travel without end, over the defect's lowest form. The pair has to travel as a whole, so the vacancy must also get round the guest, or leave it and come back. A binding energy is positive where the two attract. The activation energies are the highest saddle over the lone guest on its site, with and without the cost of making the vacancy, and hold at low temperature while few guests are paired. But where a vacancy costs less than the binding energy, most guests on these sites are paired in equilibrium, so the one with equilibrium vacancies counts from the pair, and equals the migration barrier. Clusters aren't allowed for. A guest that prefers another sort of site has to pay that difference too. A removed host atom joins its own pure element (face-centred cubic Ir; face-centred cubic Al), so energies for different sites aren't for one equilibrium. A relaxation volume is by how much the defect would swell a free crystal, and directions are on the conventional cell's three axes.", "known_errors": "Against measurements, the main method's activation energies with equilibrium vacancies, taken at a pure element's chemical potential or midway between the two and not at these records' narrower limits, were 51% off on average (2.25 eV, and at worst 101% too high, for Mo in MoSi₂) for 10 cases in TiC, ZrC, NbC, NiAl, MoSi₂, TiSi₂, CoSi₂ and TiN, and 9 were too high. That misses our mark for the values. The other functionals erred alike. The cell's size and the search's limits explain a part. The rest, which wasn't tested, is probably that real samples are off stoichiometry, and diffuse by clusters of defects or along boundaries. So diffusion in a real film may be many decades faster. The barrier wasn't checked apart from the other terms. In tests, a final mesh 1.6 times as dense moved 9 barriers by 0.01 eV on average (0.4% of their size, and 0.03 eV at most), and 21 vacancies' formation energies by 0.03 eV on average (1.4% of their size, and 0.13 eV at most). Cells of twice the size moved 14 barriers by 0.09 eV on average (3.0% of their size, and 0.39 eV at most), and 12 vacancies' formation energies by 0.07 eV on average (2.3% of their size, and 0.29 eV at most). VASP in our DFT code's place moved 7 barriers by 0.01 eV on average (0.3% of their size, and 0.02 eV at most), and 4 vacancies' formation energies by 0.01 eV on average (0.3% of their size, and 0.02 eV at most). The search can miss a lower path or form. Of 53 routes that a test searched again, twice as hard and with other potentials, 4 ended with a saddle or a resting form over 0.1 eV lower, and 2 with one that much higher, by up to 23% of the barrier. Binding energies are less sure in proportion. The denser mesh moved 7 of them by 0.03 eV on average (9% of their size, and 0.06 eV at most), and the larger cells moved 10 by 0.04 eV (10%, and 0.14 eV at most).", "doubts": ["Some of these results are doubtful; see the notes after them."], "host": {"name": "IrAl", "structure": "CsCl type", "space_group": "Pm-3m (221)", "r²SCAN lattice constants, Å": [2.994, 2.994, 2.994], "r²SCAN bulk modulus, GPa": 250, "supercell": "108 sites, at least 12.7 Å from their images", "formation energy, eV per atom": {"r²SCAN": -1.04, "PBEsol": -0.93, "RPBE": -0.92, "optB86b-vdW": -0.93}, "r²SCAN mean Bader charges, e": {"Ir": -2.33, "Al": 2.33}}, "values": {"migration barrier, eV": {"r²SCAN": 5.12, "PBEsol": 4.76, "RPBE": 4.4, "optB86b-vdW": 4.49}, "vacancy's formation energy, eV": {"against pure Ir": {"r²SCAN": 0.61, "PBEsol": 0.62, "RPBE": 0.56, "optB86b-vdW": 0.57}}, "binding energy of the lowest pair, eV": {"r²SCAN": 0.08, "PBEsol": -0.06, "RPBE": -0.01, "optB86b-vdW": -0.08}, "activation energy at a fixed concentration of vacancies, eV": {"r²SCAN": 5.04, "PBEsol": 4.83, "RPBE": 4.41, "optB86b-vdW": 4.57}, "r²SCAN binding energy of a pair 5.19 Å apart, eV": 0.01, "the path's highest hop that moves the guest": {"in which": "an atom of Al moves 2.52 Å and the guest moves 2.46 Å", "its top over the lowest pair, eV": {"r²SCAN": 3.38, "PBEsol": 3.15, "RPBE": 3.02, "optB86b-vdW": 3.16}}, "directions": "That barrier is for travel in all three dimensions.", "agreement": "r²SCAN, PBEsol, RPBE and optB86b-vdW put the migration barrier from 4.40 to 5.12 eV, a spread of 14% of r²SCAN's value."}, "rates": {"about": "Each is log₁₀ of a rate in s⁻¹, as ν exp(−E/kT) with that functional's energy. ν is 3.7 THz, the frequency in a sine-shaped well of the limiting hop's r²SCAN height, length and mass. That leaves out the entropy and the number of equivalent hops, which can add two or more decades, and an error of 0.1 eV is 0.75 decades at 400 °C.", "one pair's passages over the highest saddle": {"100 °C": {"r²SCAN": -56.6, "PBEsol": -51.8, "RPBE": -46.8, "optB86b-vdW": -48.1}, "400 °C": {"r²SCAN": -25.8, "PBEsol": -23.1, "RPBE": -20.3, "optB86b-vdW": -21.0}, "800 °C": {"r²SCAN": -11.5, "PBEsol": -9.8, "RPBE": -8.1, "optB86b-vdW": -8.5}}}, "the lowest form, in r²SCAN": {"form": "The guest is on a site of Ir, 0.04 Å from its centre. Empty site: Ir (4.2 Å from the guest).", "guest's nearest atoms' distances, Å": {"Al": [2.65, 2.65, 2.65, 2.65, 2.67, 2.67, 2.67, 2.67], "Ir": [2.98, 2.99, 2.99, 3.0, 3.03, 3.04]}, "guest's Bader charge, e": -0.01, "guest's Bader volume, Å³": 16.8, "guest's moment, μB": 1.45, "relaxation volume, Å³": 0.6, "atoms around the guest (x y z from it, Å)": "Al 1.50 1.53 -1.56; Al 1.50 -1.52 -1.56; Al -1.55 -1.52 1.51; Al -1.55 1.52 1.51; Al -1.55 -1.52 -1.55; Al -1.55 1.52 -1.55; Al 1.59 1.43 1.60; Al 1.59 -1.43 1.60; Ir 2.98 0.00 -0.05; Ir -0.06 0.00 2.99; Ir -0.02 -2.99 -0.02; Ir -0.02 3.00 -0.02; Ir -3.03 0.00 -0.03; Ir -0.03 0.00 -3.04"}, "the highest saddle, in r²SCAN": {"on a hop in which": "an atom of Ir moves 3.07 Å", "that atom's nearest atoms' distances, Å": {"Al": [2.2, 2.3, 2.41, 2.52], "Nb": [2.84]}, "guest's nearest atoms' distances, Å": {"Al": [2.61, 2.62, 2.64, 2.64, 2.69, 2.69, 2.7, 2.72], "Ir": [2.84, 2.9, 3.05, 3.06, 3.07, 3.1]}, "guest's Bader charge, e": -0.24, "guest's Bader volume, Å³": 17.8, "guest's moment, μB": 1.08, "relaxation volume, Å³": 9.1, "guest's moment in the other methods, μB": {"PBEsol": 0.0, "RPBE": 0.49, "optB86b-vdW": 0.0}, "atoms around the guest (x y z from it, Å)": "Al -1.55 -1.52 -1.45; Al -1.56 -1.51 1.47; Al 1.57 1.43 1.56; Al 1.60 1.43 -1.54; Al 1.56 -1.60 -1.49; Al 1.55 -1.59 1.52; Al -1.16 1.49 -1.94; Al -1.40 1.46 1.82; Ir -2.50 1.34 -0.19; Ir 0.07 2.90 0.00; Ir 3.05 -0.09 0.02; Ir 0.04 -3.06 0.01; Ir 0.06 -0.10 3.07; Ir 0.12 -0.15 -3.09"}, "path": {"about": "Energies here are r²SCAN's with the quicker settings, over form A, which is the lowest with the final ones. These hops can be repeated without end, and each round advances the guest by 2.12 Å along [1 1 0] on average.", "forms": {"A": {"energy, eV": 0.0, "form": "The guest is on a site of Ir, 0.04 Å from its centre. Empty site: Ir (4.2 Å from the guest)."}, "B": {"energy, eV": 1.13, "form": "The guest is on a site of Ir, 0.07 Å from its centre. Empty site: Ir (3.1 Å from the guest)."}, "C": {"energy, eV": 1.37, "form": "The guest is on a site of Al, 0.1 Å from its centre. Empty or shared site: Ir (2.5 Å from the guest). An atom of Al (2.7 Å from the guest) stands on a site of Ir."}}, "hops": [{"from": "A", "to": "B", "in which": "an atom of Ir moves 3.07 Å", "top, eV": 5.1}, {"from": "B", "to": "A", "in which": "an atom of Ir moves 3.07 Å", "top, eV": 5.1}, {"from": "A", "to": "C", "in which": "an atom of Al moves 2.52 Å and the guest moves 2.46 Å", "top, eV": 3.31}, {"from": "C", "to": "C", "in which": "an atom of Al moves 2.49 Å and an atom of Al moves 2.49 Å", "top, eV": 3.03}, {"from": "C", "to": "A", "in which": "an atom of Al moves 2.52 Å and the guest moves 2.46 Å", "top, eV": 3.31}]}, "notes_on_the_results": {"doubts": ["In r²SCAN this ideal crystal would gain by forming vacancies at any chemical potentials, so a real one probably differs from it, and nothing is given for an equilibrium.", "A host atom's hop limits the path, and atoms can take wrong sites well under its top. Cycles with two host atoms on wrong sites weren't tried, so the barrier is an upper bound."]}, "run_times": ["r²SCAN relaxation of the perfect supercell, in our DFT code (108 atoms): 48 s on 16 vCPUs (AMD EPYC).", "r²SCAN single points at the full cutoff, on the fine mesh with a search for lower electronic states, and on the coarse mesh, in our DFT code, 8 runs (107 to 108 atoms): 30 to 54 s each on one H100.", "single points in PBEsol, RPBE, optB86b-vdW, in our DFT code, 4 runs (107 to 108 atoms): 11 to 184 s each on one H100.", "relaxations of a reference crystal or molecule in each functional, in our DFT code, 8 runs (1 to 2 atoms): 6 to 14 s each on 8 vCPUs (AMD EPYC).", "a search for forms and paths with the learned potential PET-OMat-S 1.0, which only proposes structures (107 atoms): 372 s on 8 vCPUs (Intel Xeon).", "a stretch of the search for the lowest path, which is many r²SCAN relaxations and elastic bands, in our DFT code (107 atoms): 226 s on one H100.", "a search for single sites' forms with the learned potential PET-OMat-S 1.0, which only proposes structures, 2 runs (107 to 108 atoms): 32 to 259 s each on 4 vCPUs (Intel Xeon).", "r²SCAN relaxations of one site, in our DFT code, 2 runs (107 to 108 atoms): 35 to 455 s each on 8 vCPUs (AMD EPYC, Intel Xeon Platinum 8259CL)."]}